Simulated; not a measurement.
{"title": "On YF₃(010), one Y atom takes 1 NH₃", "sort": "ligand addition", "process": "A model of a step in thermal atomic layer etching. Materials and reagents are varied systematically, so this pair needn't be a known or workable etch.", "surface": "YF₃(010). The reacting atom is one of the top Y atoms, chosen for its low coordination. It starts with 8 F as neighbours, of which no F is terminal.", "notation": "Each energy is that of its equation's right side less the left, so it's negative where energy is released. What isn't in square brackets is a gas.", "series": [{"series": "On fluorides and fluorinated surfaces, a metal atom takes 1 NH₃", "what_changes": "the surface", "here": "YF₃(010)"}, {"series": "On YF₃(010), one Y atom takes 1 of a neutral base", "what_changes": "the ligand", "here": "NH₃"}, {"series": "On YF₃(010), one Y atom takes one NH₃ after another", "what_changes": "their number", "here": 1}], "method": {"slab": "The slab was cut from the crystal, at r²SCAN+rVV10's lattice, as a stoichiometric and nonpolar one whose ending the learned potential PET-MAD chose. Both its sides were relaxed in r²SCAN+rVV10 before its lowest atoms were held. For this record DFT relaxed all but the 36 held atoms of the slab's 144 (Y₃₆F₁₀₈), in a periodic cell of 13.02 by 13.46 Å at 71° (1.66 nm²) that is 30 Å high.", "dft": "Plane-wave PAW DFT in our DFT code, with a cutoff of 570 eV (around which the plane waves fade out), the Γ point alone, Gaussian smearing of 0.02 eV and a dipole correction. Each gas is one molecule in a box, at the same cutoff. Structures were converged on r²SCAN+rVV10's own forces, to 0.03 eV/Å unless a doubt says otherwise, by our optimiser, in which a learned potential only chooses the next point. Each energy is then a single point with a search for lower electronic states, magnetic ones included. The values in HSE06-D3(BJ), rev-vdW-DF2, RPBE and ωB97M-V are such single points on r²SCAN+rVV10's structures, and not those methods' own minima or saddles. RPBE has no dispersion term, so can put a state that dispersion binds, as it does a large adsorbed molecule, far too high.", "search": "Each changed surface was searched with the potential PET-MAD-S 1.6, learned from r²SCAN without spin, with D3(BJ) added, in 144 to 480 relaxations from random starts, short hot dynamics, ligands placed anew and hops of anions. Only forms in which every ligand is whole and bonded to the reacting atom, and no other metal atom has moved by over 1.6 Å, were counted. Those counts include a deeper search, from new starts and with more moves of anions, for the surface without its Y atom and 3 F. The vacancy was also searched without the limit on moves, which gained 0.1 eV at most. Molecules' shapes and spins were searched with the learned potential OrbMol-v2. DFT relaxed the lowest one or few of each, and its own lowest is given. A lower form may exist.", "crystal": "The bulk crystal is YF₃ in the space group Pnma, relaxed in r²SCAN+rVV10, with a 4×3×5 mesh of k-points."}, "known_errors": ["This sort of step hasn't been checked against measurements on surfaces.", "A search with twice the effort and another seed led DFT to a form of one of the changed surfaces over 0.1 eV lower in 11 of 46 repeated cases (by up to 1.33 eV). Those repeats were made without any deeper search. On halides, slabs with 1.5 to 2.1 times the atoms changed 12 cases' energies by 0.076 eV on average (2.1% of their mean size), and by at most 0.22. VASP, on the same structures and where it found the same total moments, changed 26 cases' energies by 0.035 eV on average (1.3% of their mean size), and by at most 0.18. A finer k-mesh changed 24 cases' energies by 0.007 eV on average (0.2% of their mean size), and by at most 0.08.", "With two or more ligands on the atom, one search alone can miss a far lower form. ", "Molecules and crystals passed our check of the changes between like cases, against measured or tabulated enthalpies, which include the vibrations that these energies lack. r²SCAN+rVV10's mean errors, with their shares of the enthalpies' mean size, were 0.17 eV (5%) for 19 sublimations of halides, 0.10 eV (9%) for 13 gaseous dimers and adducts, 0.31 eV (33%) for 9 gas reactions that each exchange two to four F for Cl (half of it from InF₃ alone) and 0.33 eV (35%) for 4 reactions that form gaseous acetylacetonates. In the first two groups its values mostly lie above the enthalpies. On r²SCAN+rVV10's structures the four shares were 4, 8, 50 and 52% in HSE06-D3(BJ); 11, 10, 39 and 46% in rev-vdW-DF2; 43, 42, 41 and 53% in RPBE; 4, 5, 35 and 24% in ωB97M-V.", "Energies are electronic ones, extrapolated to no smearing, with no zero-point, thermal or entropy terms and no spin–orbit coupling. They hold for this slab and coverage, and the slab's size wasn't varied for this case.", "These are differences between minima. No barrier was calculated, nor any decomposition of the ligands, and each gas is the one written molecule, though some would condense or form larger ones."], "values": [{"quantity": "energy to take up the last ligand", "definition": "[the starting surface] + NH₃ → [the surface with 1 NH₃ on its Y atom]", "eV": {"r²SCAN+rVV10": -1.15, "HSE06-D3(BJ)": -1.1, "rev-vdW-DF2": -1.03, "RPBE": -0.56, "ωB97M-V": -1.11}, "agreement": "The 4 methods with dispersion agree on the sign, and span 0.12 eV, or 10% of r²SCAN+rVV10's value. RPBE, without dispersion, has the same sign as r²SCAN+rVV10."}, {"quantity": "energy for the atom to leave with its ligands", "definition": "[the surface with 1 NH₃ on its Y atom] → [the surface without its Y atom and 3 F] + YF₃(NH₃)", "eV": {"r²SCAN+rVV10": 6.35, "HSE06-D3(BJ)": 5.73, "rev-vdW-DF2": 5.32, "RPBE": 2.95, "ωB97M-V": 6.42}, "agreement": "The 4 methods with dispersion agree on the sign, and span 1.10 eV, or 17% of r²SCAN+rVV10's value. RPBE, without dispersion, has the same sign as r²SCAN+rVV10."}, {"quantity": "energy for the atom to leave as its plain halide", "definition": "[the starting surface] → [the surface without its Y atom and 3 F] + YF₃", "eV": {"r²SCAN+rVV10": 6.57, "HSE06-D3(BJ)": 5.97, "rev-vdW-DF2": 5.6, "RPBE": 3.51, "ωB97M-V": 6.66}, "agreement": "The 4 methods with dispersion agree on the sign, and span 1.06 eV, or 16% of r²SCAN+rVV10's value. RPBE, without dispersion, has the same sign as r²SCAN+rVV10."}, {"quantity": "energy of the whole removal from this site", "definition": "[the starting surface] + NH₃ → [the surface without its Y atom and 3 F] + YF₃(NH₃)", "eV": {"r²SCAN+rVV10": 5.2, "HSE06-D3(BJ)": 4.63, "rev-vdW-DF2": 4.29, "RPBE": 2.39, "ωB97M-V": 5.31}, "agreement": "The 4 methods with dispersion agree on the sign, and span 1.02 eV, or 20% of r²SCAN+rVV10's value. RPBE, without dispersion, has the same sign as r²SCAN+rVV10."}, {"quantity": "energy of the whole removal from the bulk crystal", "definition": "[one Y atom's share of the bulk crystal] + NH₃ → YF₃(NH₃)", "eV": {"r²SCAN+rVV10": 3.45, "HSE06-D3(BJ)": 3.16, "rev-vdW-DF2": 2.81, "RPBE": 1.5, "ωB97M-V": 3.48}, "agreement": "The 4 methods with dispersion agree on the sign, and span 0.67 eV, or 19% of r²SCAN+rVV10's value. RPBE, without dispersion, has the same sign as r²SCAN+rVV10."}], "states": {"about": "All of these are r²SCAN+rVV10's, unless a key names another method. An atom's number is its place in the cell, and a bonded neighbour is any atom within about 1.3 times the sum of the covalent radii. A slab's gap and edges are those of the whole thin slab at its k-points, surface states and underside included, so they aren't the material's own. Where a molecule has no bound empty level, its LUMO is a state of its box. The dipole is the whole cell's, and is positive where its positive end is on top. Numbers differ from state to state. Positions are those of the reacting atom, its ligands and their bonded neighbours, or of the atoms around a vacancy, with the vacuum along +z.", "each": [{"state": "the starting surface", "formula": "Y₃₆F₁₀₈", "bonded_neighbours_Å": {"Y27": "8 F at 2.22 to 2.46"}, "bonds_that_tie_it_to_the_surface_Å": {"Y27": [2.22, 2.22, 2.26, 2.27, 2.28, 2.32, 2.39, 2.46]}, "bader_charges_e": {"Y27": 2.43}, "gap_eV": {"r²SCAN+rVV10": 7.86, "HSE06-D3(BJ)": 9.2}, "band_edges_from_the_vacuum_eV": {"r²SCAN+rVV10": {"highest_filled": -9.48, "lowest_empty": -1.62}, "HSE06-D3(BJ)": {"highest_filled": -10.58, "lowest_empty": -1.39}}, "dipole_e_Å": 0.01, "positions_Å": "Y27 10.50 5.57 14.11; F57 12.57 6.51 14.15; F61 10.30 7.43 12.80; F67 8.23 6.51 14.16; F95 11.31 3.32 14.16; F101 11.38 5.33 11.98; F102 9.23 4.24 12.80; F124 10.25 7.39 15.37; F128 9.29 4.20 15.37"}, {"state": "the surface with 1 NH₃ on its Y atom", "formula": "Y₃₆NH₃F₁₀₈", "bonded_neighbours_Å": {"Y27": "8 F at 2.28 to 2.45, N145 2.46"}, "bonds_that_tie_it_to_the_surface_Å": {"Y27": [2.28, 2.29, 2.31, 2.31, 2.33, 2.41, 2.41, 2.45]}, "ligands'_bonds_to_metal_atoms_Å": ["NH₃: N145–Y27 2.46"], "rise_from_its_starting_place_Å": 0.11, "bader_charges_e": {"Y27": 2.4, "N145": -1.15, "sum over the ligands": 0.08}, "gap_eV": {"r²SCAN+rVV10": 7.04, "HSE06-D3(BJ)": 8.07}, "band_edges_from_the_vacuum_eV": {"r²SCAN+rVV10": {"highest_filled": -8.31, "lowest_empty": -1.27}, "HSE06-D3(BJ)": {"highest_filled": -9.15, "lowest_empty": -1.08}}, "dipole_e_Å": 0.37, "positions_Å": "Y27 10.50 5.57 14.23; F57 12.59 6.53 14.14; F61 10.31 7.42 12.83; F67 8.24 6.51 14.19; F95 11.31 3.30 14.23; F101 11.38 5.32 12.00; F102 9.25 4.22 12.82; F124 10.21 7.50 15.40; F128 9.12 4.13 15.37; N145 11.38 5.26 16.50; H146 11.35 6.14 17.01; H147 12.34 4.92 16.50; H148 10.81 4.59 16.99"}, {"state": "NH₃", "formula": "NH₃", "bader_charges_e": {"N1": -1.05}}, {"state": "the surface without its Y atom and 3 F", "formula": "Y₃₅F₁₀₅", "other_starts_relaxed_by_dft_lie_higher_by_eV": [0.08, 0.15], "bonded_neighbours_Å": {"F100": "Y27 2.15, Y29 2.22", "F60": "Y11 2.14, Y12 2.28", "F99": "Y12 2.16, Y26 2.18", "F124": "Y11 2.20, Y30 2.24", "F93": "Y25 2.17, Y27 2.21", "Y27": "F100 2.15, F96 2.20, F93 2.21, F103 2.22, F107 2.28, F125 2.28, F102 2.41", "Y11": "F60 2.14, F124 2.20, F70 2.23, F121 2.24, F64 2.25, F66 2.28, F57 2.48", "F56": "Y8 2.17, Y34 2.24"}, "gap_eV": {"r²SCAN+rVV10": 7.24, "HSE06-D3(BJ)": 8.47}, "dipole_e_Å": 0.33, "positions_Å": "Y11 9.01 8.77 13.99; Y27 9.16 2.35 14.03; F56 13.67 7.05 15.16; F60 10.40 7.58 12.88; F93 11.24 2.96 14.44; F99 11.41 5.34 11.85; F100 9.31 4.11 12.81; F124 8.19 6.81 14.54"}, {"state": "YF₃(NH₃)", "formula": "YNH₃F₃", "bonded_neighbours_Å": {"Y1": "F2 2.02, F3 2.02, F4 2.02, N5 2.47"}, "bader_charges_e": {"Y1": 2.29, "F2": -0.79, "F3": -0.79, "F4": -0.79, "N5": -1.14}, "homo_lumo_gap_eV": {"r²SCAN+rVV10": 7.11, "HSE06-D3(BJ)": 7.93}, "positions_Å": "Y1 7.50 8.05 8.86; F2 7.97 6.43 9.97; F3 8.23 9.84 9.42; F4 5.88 7.98 7.67; N5 9.16 7.67 7.08; H6 9.68 6.80 7.21; H7 9.85 8.42 7.04; H8 8.73 7.62 6.16"}, {"state": "YF₃", "formula": "YF₃", "bonded_neighbours_Å": {"Y1": "F2 1.99, F4 1.99, F3 1.99"}, "bader_charges_e": {"Y1": 2.32, "F4": -0.77}}]}, "run_times": ["r²SCAN+rVV10 relaxation in our DFT code, with the learned potential PET-MAD choosing the steps, 8 runs (140 to 148 atoms): 48 to 91 s each on 16 vCPUs (AMD EPYC).", "r²SCAN+rVV10 single point in our DFT code, with a search for lower electronic states, 8 runs (140 to 148 atoms): 97 to 416 s each on 16 vCPUs (AMD EPYC, Intel Xeon).", "search for low forms with the learned potential PET-MAD and D3(BJ), 5 runs (140 to 148 atoms): 1,383 to 5,103 s each on 16 vCPUs (AMD EPYC, Intel Xeon).", "search for low forms with the learned potential PET-MAD and D3(BJ) (144 atoms): 2,673 s on 32 vCPUs (AMD EPYC).", "rev-vdW-DF2 single point in our DFT code, with a search for lower electronic states, 4 runs (140 to 148 atoms): 47 to 164 s each on 16 vCPUs (AMD EPYC, Intel Xeon).", "RPBE single point in our DFT code, with a search for lower electronic states, 4 runs (140 to 148 atoms): 35 to 85 s each on 16 vCPUs (AMD EPYC).", "HSE06-D3(BJ) single point in our DFT code, with a search for lower electronic states, 2 runs (140 to 144 atoms): 19 to 22 s each on one H200.", "ωB97M-V single point in our DFT code, with a search for lower electronic states, 2 runs (140 to 144 atoms): 54 s each on one H200.", "HSE06-D3(BJ) single point in our DFT code, with a search for lower electronic states (148 atoms): 791 s on 16 vCPUs (AMD EPYC).", "a run of our DFT code that needed more memory (148 atoms): 1,543 s on 16 vCPUs (Intel Xeon).", "ωB97M-V single point in our DFT code, with a search for lower electronic states, 2 runs (140 to 148 atoms): 56 to 82 s each on one H100.", "search for a molecule's low forms with the learned potential OrbMol-v2, 3 runs (4 to 8 atoms): 13 to 20 s each on 8 vCPUs (AMD EPYC, Intel Xeon).", "r²SCAN+rVV10 relaxation of a molecule in our DFT code, with the learned potential OrbMol-v2 choosing the steps, 3 runs (4 to 8 atoms): 15 to 66 s each on 16 vCPUs (AMD EPYC, Intel Xeon).", "r²SCAN+rVV10 single point of a molecule in our DFT code, with a search for lower electronic states, 3 runs (4 to 8 atoms): 36 to 42 s each on 8 vCPUs (AMD EPYC).", "rev-vdW-DF2 single point of a molecule in our DFT code, with a search for lower electronic states, 3 runs (4 to 8 atoms): 20 to 183 s each on 8 vCPUs (AMD EPYC, Intel Xeon).", "RPBE single point of a molecule in our DFT code, with a search for lower electronic states, 3 runs (4 to 8 atoms): 12 to 13 s each on 8 vCPUs (AMD EPYC).", "HSE06-D3(BJ) single point of a molecule in our DFT code, with a search for lower electronic states, 2 runs (4 atoms): 23 to 25 s each on 8 vCPUs (AMD EPYC).", "ωB97M-V single point of a molecule in our DFT code, with a search for lower electronic states, 2 runs (4 atoms): 68 to 103 s each on 8 vCPUs (AMD EPYC).", "HSE06-D3(BJ) single point in our DFT code, with a search for lower electronic states (140 atoms): 21 s on one H100.", "HSE06-D3(BJ) single point of a molecule in our DFT code, with a search for lower electronic states (8 atoms): 31 s on 16 vCPUs (AMD EPYC).", "ωB97M-V single point of a molecule in our DFT code, with a search for lower electronic states (8 atoms): 257 s on 16 vCPUs (Intel Xeon).", "r²SCAN+rVV10 single point of the bulk crystal in our DFT code, with a search for lower electronic states (16 atoms): 11 s on 16 vCPUs (AMD EPYC).", "rev-vdW-DF2 single point of the bulk crystal in our DFT code, with a search for lower electronic states (16 atoms): 7 s on 16 vCPUs (AMD EPYC).", "RPBE single point of the bulk crystal in our DFT code, with a search for lower electronic states (16 atoms): 6 s on 16 vCPUs (AMD EPYC).", "HSE06-D3(BJ) single point of the bulk crystal in our DFT code, with a search for lower electronic states (16 atoms): 19 s on one H100.", "ωB97M-V single point of the bulk crystal in our DFT code, with a search for lower electronic states (16 atoms): 21 s on one H100."]}